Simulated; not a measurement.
{"formula": "EuNi(OH)2Cl2", "space_group": "P3m1", "property": "magnetic ordering temperature, exchange couplings and magnons", "method": {"name": "r²SCAN+U (U = 5.4 eV on Eu and 2.4 eV on Ni) linear response, with a classical Monte Carlo", "program": "The DFT code and UppASD 6.0.2"}, "notes": ["These values belong to the calculated collinear order, which may well not be the real one, and another order would have others.", "The spins are turned slightly, with all the electrons free to relax, and the energy is mapped on E = −Σ J e·e over pairs of unit vectors, so a positive J favours parallel spins.", "The Curie–Weiss temperature is much rougher than an ordering temperature, and can have the wrong sign where couplings compete.", "A coupling's neighbours are the number of such pairs that an atom of its first site has, on average.", "An element's sites are numbered as they come in the structure.", "The remaining notes are on the crystal's structure and ground state.", "r²SCAN can make the volume of a compound of divalent Eu 5% too small.", "r²SCAN+U+rVV10 can choose the wrong magnetic order, or give one to a crystal that really has none."], "caution": "Some of these results are doubtful; see the notes after them.", "values": {"curie_temperature_K": 26, "mean_field_temperature_K": 49, "curie_weiss_temperature_K": 43, "model_keeps_the_order": true, "magnon_bandwidth_meV": 5.7, "spin_wave_stiffness_meV_Å2": 12, "exchange_stiffness_pJ_per_m": 0.21, "mean_spins_with_what_they_induce_μB": {"Eu": 7.0, "Ni": 2.0}, "chief_couplings": [{"pair": "Eu–Eu", "distance_Å": 3.64, "neighbours": 6, "spins": "parallel", "J_meV": 2.13}, {"pair": "Ni–Ni", "distance_Å": 3.64, "neighbours": 6, "spins": "parallel", "J_meV": 0.12}, {"pair": "Ni–Ni", "distance_Å": 7.27, "neighbours": 6, "spins": "parallel", "J_meV": -0.15}, {"pair": "Eu–Ni", "distance_Å": 5.38, "neighbours": 3, "spins": "opposed", "J_meV": -0.21}, {"pair": "Eu–Ni", "distance_Å": 7.69, "neighbours": 6, "spins": "opposed", "J_meV": -0.02}]}, "structure": {"cell": {"a": 3.635, "c": 10.276}, "sites": [["Eu", "1a", 0, 0, 0], ["Ni", "1b", "1/3", "2/3", 0.4825], ["O", "1c", "2/3", "1/3", 0.1011], ["O", "1c", "2/3", "1/3", 0.553], ["H", "1c", "2/3", "1/3", 0.1954], ["H", "1c", "2/3", "1/3", 0.6472], ["Cl", "1a", 0, 0, 0.3449], ["Cl", "1b", "1/3", "2/3", 0.8126]], "relaxed_in": "r²SCAN+U+rVV10 (U = 2.4 eV on Ni)", "starting_structure": "a calculated one from the Open Quantum Materials Database"}, "ground_state": {"method": "r²SCAN+U+rVV10", "program": "dft", "energy_above_hull_meV_per_atom": 183, "magnetic_order": "ferrimagnetic", "kind_of_order_is_decided_in_this_method": false}, "notes_on_the_results": {"notes": ["Europium's couplings are weak, so they can be sensitive to the PAW data, to the U, and to the orbitals on which that acts, which here are orthogonalised pseudo-atomic ones.", "In this calculation it is an insulator. The moments on O2 (0.11 μB) and Cl1 (0.11 μB) count as induced, and not as spins. Induced moments are by Hirshfeld's partitioning.", "All of one atom's couplings add up to: Eu +13.7, Ni +0.96 meV. In such a sum each counts as positive where it favours this order. The model fades them out between 7 and 14 Å, and each sum is of the faded ones, though the chief couplings are given whole. In the model, parallel spins lie 1.0 meV per spin above this order, with the structure held.", "In the model this order is stable against every small turn, so no spiral, canting or other order lies lower.", "Near its ordering temperature its more weakly coupled spins have lost most of their order, which loosens the ties among the rest. So that temperature is from a second Monte Carlo, on a larger sample that is shaped for the stiffness left there. It is only an estimate, and may be the temperature at which the order spreads across one of that sample's layers. In a ferrimagnet the Curie–Weiss temperature describes only the susceptibility far above the transition, and says little about the transition itself.", "The magnons are from linear spin-wave theory without anisotropy. Their stiffness is the geometric mean of three principal values that run from 8.0 to 15 meV Å².", "The response is on a k-mesh of 243 points, with a smearing of 0.05 eV.", "The remaining notes are on the crystal's structure and ground state.", "The lowest calculated mixture of competing phases rests on the fitted energy of Ni, with which that metal's compounds are usually off by 0.1 eV for each of its atoms, and seldom by over 0.3. Alloys and other metal-rich compounds of Ni are left out in r²SCAN+U+rVV10, and one of them might lower the mixture.", "The magnetic order is undecided, since the lowest states are too close to rank with confidence.", "r²SCAN puts europium's filled 4f states too high, which often closes a gap, and then makes its magnetic order unreliable. In that functional the crystal's electrons nearly fill whole bands, so the real one may well be a semiconductor."]}, "run_times": {"this_property": ["r²SCAN+U single point (8 atoms, 120 k-points, spin-polarised, light settings): 25 s on 4 vCPUs (Intel Xeon).", "r²SCAN+U single point with exchange couplings (8 atoms, 243 k-points, spin-polarised): 11 min on 4 vCPUs (Intel Xeon).", "UppASD, classical Heisenberg Monte Carlo temperature scan with the model's ground state and spin waves (2 spins and 188 couplings per cell, supercells of some thousands of spins): 2.1 min on 2 vCPUs (AMD EPYC).", "UppASD, classical Heisenberg Monte Carlo temperature scan on a larger sample (a supercell of some tens of thousands of spins): 18 min on 4 vCPUs (AMD EPYC).", "Together these used 2.0 vCPU-hours."]}}